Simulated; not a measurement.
{"formula": "CuVO3", "space_group": "R-3", "property": "point defect", "of": {"defect": "V on Cu's site"}, "method": {"name": "r²SCAN supercell at one k-point, searched from several starting structures in PBEsol, relaxed in VASP, given its energies by single points in our DFT code, corrected for its size, and set against HSE06's band edges", "program": "VASP 6.6.1 for the supercells' structures, with our DFT code for their energies, our DFT code for the band edges and the permittivity, and pydefect 0.10.1 for the correction", "known_error": "This sort of defect wasn't checked systematically, but donors' levels deeper than 0.1 eV were 0.4 eV from measured ones on average, and anion vacancies' 0.6 eV; formation energies were 0.5 eV off for Schottky and Frenkel pairs, nearly all in halides, and a like calculation of neutral oxygen vacancies was 0.8 eV off. All those tests but the oxygen vacancies' had VASP's energies for the supercells, and not our DFT code's. The cells weren't relaxed again in our DFT code, which would usually change the energies only slightly. A capture's relaxation and emission peak are more sensitive to that."}, "notes": ["Charges from +4 to 0 were calculated, in a supercell of 80 atoms whose images lie 9.9 Å apart. There, at one mean-value k-point, away from Γ, VASP relaxed 25 defect structures with PBEsol, and then, with r²SCAN, the best at each charge that the defect held. A relaxation stops, often at its first step in the second functional, once it is predicted to gain under 4 meV more in the first or 8 meV in the second, and that gain is counted. One that runs out of steps may have up to 50 meV left. The size correction (after Kumagai and Oba) uses a static permittivity of 17 to 46 by axis.", "The remaining notes are on the crystal's structure and ground state.", "r²SCAN puts Cu's and Ag's filled d levels too high, so such a compound's gap is typically 0.8 to 1.5 eV too narrow, and can close."], "caution": "Some of these results are doubtful; see the notes after them.", "values": {"host_band_gap_eV": 1.45, "stable_charges": [4, 2, 1, 0], "further_charges_may_be_stable": true, "transition_levels": [{"charges": "+4/+2", "above_valence_band_eV": 0.54, "below_conduction_band_eV": 0.91}, {"charges": "+2/+1", "above_valence_band_eV": 0.99, "below_conduction_band_eV": 0.47}, {"charges": "+1/0", "above_valence_band_eV": 1.1, "below_conduction_band_eV": 0.35}], "formation_energy_with_fermi_level_at_valence_band_top_eV": {"+4": -2.0, "+2": -0.92, "+1": 0.07, "0": 1.17}, "formation_energy_with_fermi_level_in_mid_gap_eV": 0.53, "growth_for_these_energies": {"favours_the_defect": "most", "chemical_potentials_from_elements_at_0_K_eV": {"V": -4.62, "Cu": 0.0}, "in_equilibrium_with": ["elemental Cu", "solid V₆O₁₃ from the Materials Project"]}, "opposite_growth": {"chemical_potentials_from_elements_at_0_K_eV": {"V": -4.79, "Cu": 0.0}, "in_equilibrium_with": ["elemental Cu", "solid Cu₂V₂O₇ from the Materials Project"], "adds_to_formation_energy_eV": 0.18}, "unpaired_electrons": {"+4": 0, "+2": 2, "+1": 3, "0": 4}}, "structure": {"cell": {"a": 4.929, "c": 14.059}, "sites": [["Cu", "6c", 0, 0, 0.1415], ["V", "6c", 0, 0, 0.3552], ["O", "18f", 0.0078, 0.37, 0.9237]], "relaxed_in": "r²SCAN", "starting_structure": "a calculated one from the Materials Project"}, "ground_state": {"method": "r²SCAN", "program": "our DFT code", "energy_above_hull_meV_per_atom": 0, "magnetic_order": "none"}, "notes_on_the_results": {"notes": ["Aligned by the mean electrostatic potential, HSE06's valence-band top lies 0.66 eV below r²SCAN's, and its conduction-band bottom 0.09 eV above r²SCAN's, whose gap is 0.71 eV with the supercell's settings. Unless it is said below, a deep level stays put while those edges move, so its depth changes by that edge's shift.", "The formation energies and levels are from single points in our DFT code with r²SCAN, at the same k-point, on the structures that VASP relaxed: the perfect cell's and the defect's at charges of +4, +2, +1 and 0. The elements' energies are our DFT code's too, as the chemical potentials are. The structures, the spins, the orbitals that decide which states count and the relaxation that follows a capture are VASP's. So are r²SCAN's own gap and band edges above. Any other structure's energy is VASP's, plus the two codes' difference at the nearest of those charges.", "The level (+4/+2) is where those two charges cross, but the charge +3 may be stable between them, since not every starting structure settled in the search for a distortion that traps its electron. The charge of +2 may not be stable at all, since the state at a charge of +3 may lie lower.", "At a charge of +4, it has 6 O at 1.80 to 2.10 Å, where Cu had 6 O at 2.02 to 2.24 Å. At a charge of +2, with two unpaired electrons, it has 6 O at 1.94 to 2.07 Å, where Cu had 6 O at 2.02 to 2.24 Å. At a charge of +1, with three unpaired electrons, it has 6 O at 1.97 to 2.06 Å, where Cu had 6 O at 2.02 to 2.24 Å. At a charge of 0, with four unpaired electrons, it has 6 O at 1.97 to 2.06 Å, where Cu had 6 O at 2.02 to 2.24 Å.", "No figures are given for its capture of a hole at a charge of +1, since the runs don't settle how much energy the atoms then give to phonons.", "Where V has a partly filled d or f shell, its levels are less sure, since r²SCAN misplaces such a shell. No run was made at a negative charge, since the search stops where PBEsol shows no level of the defect's own for more electrons, so such a state isn't ruled out. Not every starting structure settled in the search for a distortion that traps an electron at a charge of +4, so a lower state at a charge of +3 may have been missed.", "These further numbers aren't settled. A state at a charge of +3 isn't counted, since some of the charge is in a band. If it is counted, then by r²SCAN's own states, at +4, +3, +2, +1 and 0, the metastable (+4/+3) lies 0.68 eV below the conduction-band bottom. A carrier in a wide orbital is counted from its band edge there, and moves with it from r²SCAN to HSE06. The energy of so spread a hole depends on the cell. At its one k-point, the perfect crystal's highest filled level lies 0.03 eV below the valence-band top.", "O₂ is taken as no richer than at 1000 K and 1 bar, and all else is at 0 K. With the Fermi level less than 0.50 eV above the valence-band top its energy is below zero, so it would form until it had pushed the Fermi level back.", "The level (+4/+2) lies inside r²SCAN's own valence band, and would leave the gap if it moved with that edge to HSE06's. The charge +1 is stable by only 0.06 eV, which is within this method's error, so it may not be stable at all. Only the nearest neighbours are listed, so longer bonds may be left out."]}, "run_times": {"this_property": ["Our DFT code, r²SCAN single point, 6 runs: from 5 s (10 atoms, 98 k-points) to 2.8 min (80 atoms, 1 k-point, spin-polarised, charged cell) on 4 vCPUs, summing to 7.7 min.", "Our DFT code, HSE06 single point with band energies (10 atoms, 196 k-points, bands at 6 k-points): 85 s on 16 vCPUs (AMD EPYC).", "Our DFT code, r²SCAN single point with band energies (10 atoms, 200 k-points, bands at 4 k-points): 5 s on 4 vCPUs (AMD EPYC).", "Our DFT code, r²SCAN DFPT Γ-point phonons, permittivity and Born charges with their ground state (10 atoms, 432 k-points, further k-points of its own for the field's response): 3.4 min on 4 vCPUs (Intel Xeon Platinum 8259CL).", "pydefect, finite-size charge corrections, 24 runs: 2 to 3 s each on 4 vCPUs, summing to 57 s.", "Its runs, timed or not, include those on the perfect crystal, and any on an element, but not those behind its hull of competing phases."]}}